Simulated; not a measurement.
{"material": "amorphous SiO₂/largely crystalline HfO₂ with an oxide layer of 75% Nb and 25% Lu", "family": "dipole layers between amorphous silica and largely crystalline hafnia", "design": {"dopant": "Lu", "codopant": "Nb", "share": 75}, "added_cations_1e14_per_cm2": {"Lu": 1.81, "Nb": 5.44}, "method": "Learned potentials made this structure. NEP89 quenched the two films, and PET-MAD relaxed them, and then, with every mass set to 25 u, melted the middle of the stack at 5000 K, held it at 3200 K for 4.5 ps, cooled it to 1400 K in 9 ps and then to 100 K, and relaxed it. r²SCAN at 500 eV (PAW, Γ point, dipole correction) then relaxed it for up to 12 steps, towards 0.12 eV/Å. Atoms tagged 0 stayed where the potentials put them, and those tagged 2 moved as one body. The undoped stacks' and crystalline oxides' values were calculated beforehand in the DFT code, with the same PAW files. A threshold shift is the vacuum step of a blank, which is the same stack with a layer of HfO₂, less this stack's.", "check_against_measurements": "This method missed its check: for six elements, differences between mean shifts were 0.32 V off, where 0.25 was allowed and predicting no change gives 0.44. That supports a large change's direction, and not its size. The other quantities are unchecked. No measured shift was compared for Lu. No measured shift was compared for Nb.", "limits": "There is no silicon channel, gate metal or fixed charge, and the layer was put at the interface by hand. The potentials have no explicit long-range electrostatics. PET-MAD's energies favour large dipoles more than r²SCAN's do, so it probably exaggerates differences between layers. The slab's free faces can set its gap. The melt's height is fixed by an assumed volume for each oxide, which the added thickness mostly repeats.", "note": "This is one small glass. Its step scatters from glass to glass by 0.6 to 1.2 V, depending on the layer, so only the mean of many is a prediction. A state's shares are as the DFT code divides it among the atoms, and another division would give other shares.", "zero_of_the_shifts": "The blank only adds HfO₂ to HfO₂, which should shift nothing, yet its vacuum step lies 0.26 ± 0.05 V from that of the stack with no layer, for an unknown cause. So the zero of these shifts is unsure by about that much, and those from the blank were mostly more negative than the measured ones. This layer's mean shift is negative from the blank and positive from the stack with no layer, so the calculation doesn't show which way it moves a threshold.", "threshold_shift_of_all_cells_V": {"mean": -0.07, "standard_error": 0.066, "cells": 128, "mean_from_the_stack_with_no_layer": 0.194}, "r2SCAN": {"vacuum_step_hafnia_less_silica_eV": -1.246, "slab_gap_eV": 3.574, "highest_filled_state_shares": {"O": 0.94, "Si": 0.01, "Hf": 0.02, "Nb": 0.02, "Lu": 0.02}, "lowest_empty_state_shares": {"O": 0.32, "Si": 0.01, "Hf": 0.01, "Nb": 0.66, "Lu": 0.01}, "threshold_shift_V": 0.248, "largest_force_left_eV_per_angstrom": 0.304, "dopants": {"Lu": {"effective_coordination_number": 5.19, "oxygen_bond_angstrom": 2.188, "share_of_its_oxygens_on_Si": 0.36, "share_of_its_oxygens_on_Hf": 0.36}, "Nb": {"effective_coordination_number": 4.09, "oxygen_bond_angstrom": 1.891, "share_of_its_oxygens_on_Si": 0.35, "share_of_its_oxygens_on_Hf": 0.3}}, "Si_O_Si_bridges": 42, "oxygens_on_one_Si": 12, "O_O_bonds": 0}, "structure_from_the_learned_potentials": {"cell_angstrom": [10.5, 10.5, 30.0], "elements": "O O Si Si Si Si O Si O O O Si O O O O O O O O Si Si Si Si O O O O O O O Si O O O O O O Si O Si O O O Si Si Si Si O O Si Si Si O O O Si O O O O O O Si Si Si O O O O O O Hf O O O Hf O Hf O O Hf Hf O Hf O O O O Hf O Hf Hf O O O O O O O O O O O O O O O O Hf O O Hf Hf O Hf O O O O Hf Hf Hf O Hf Hf Hf Hf O O O O O O Hf O O O O Hf Hf O O Hf O O Nb Nb O O Nb O O O O Nb O O O Lu O O O Nb O O Lu O O Nb", "tags": "01000011111001110101001001000010001001101101101111101111101100010011000011211122222122212221112211222121211111121222211212121221121122211211212111111111111111111111111111", "positions_angstrom": [[1.488, 1.186, 7.1], [1.929, 3.25, 10.608], [5.208, 3.607, 6.444], [2.001, 6.512, 8.665], [0.108, 1.765, 7.794], [2.524, 10.424, 6.874], [8.696, 2.255, 16.853], [5.124, 2.275, 13.95], [2.977, 4.795, 12.319], [3.29, 1.347, 9.911], [6.046, 2.672, 12.65], [10.142, 4.735, 8.094], [2.964, 9.984, 8.393], [9.662, 8.892, 10.589], [4.852, 9.856, 10.5], [4.044, 1.095, 13.425], [0.076, 7.246, 5.3], [9.143, 8.386, 13.125], [6.92, 10.474, 6.312], [6.179, 9.648, 12.912], [5.449, 0.636, 6.646], [6.545, 5.991, 6.586], [4.254, 5.589, 11.68], [3.738, 6.014, 6.309], [5.057, 3.62, 8.06], [6.493, 3.811, 10.199], [7.717, 6.801, 5.83], [5.443, 2.107, 5.967], [2.614, 6.814, 5.476], [1.752, 9.341, 5.942], [2.242, 7.332, 10.032], [5.653, 4.68, 9.124], [9.348, 0.839, 7.285], [1.266, 7.563, 7.669], [7.008, 8.295, 10.71], [9.539, 5.99, 7.274], [3.376, 6.123, 7.894], [2.762, 9.383, 12.048], [9.413, 4.849, 11.14], [9.103, 8.836, 6.415], [6.236, 9.636, 11.31], [0.421, 1.572, 9.34], [10.342, 3.314, 7.314], [1.236, 0.862, 11.531], [6.621, 3.943, 11.822], [9.23, 7.217, 6.23], [1.707, 3.811, 12.097], [3.472, 6.078, 17.348], [4.476, 5.34, 10.081], [9.346, 4.455, 9.536], [1.745, 1.71, 10.253], [4.172, 0.146, 9.271], [2.447, 7.855, 11.566], [8.21, 4.17, 12.005], [9.276, 6.453, 11.256], [0.975, 7.605, 12.223], [9.912, 7.815, 11.822], [7.96, 9.428, 8.51], [0.256, 4.505, 11.99], [7.49, 0.12, 10.817], [6.523, 4.466, 6.018], [3.907, 4.44, 5.881], [3.986, 0.092, 6.127], [8.175, 9.299, 10.085], [1.427, 7.761, 6.052], [8.323, 10.082, 7.083], [5.686, 5.195, 12.333], [3.816, 7.114, 12.029], [5.176, 6.732, 6.119], [1.083, 5.178, 8.705], [6.45, 5.825, 8.236], [5.37, 0.556, 8.266], [7.636, 1.918, 20.602], [5.689, 5.674, 20.935], [7.56, 4.308, 22.877], [3.859, 5.891, 18.942], [2.403, 9.763, 19.309], [0.435, 3.233, 18.802], [7.561, 8.089, 24.256], [0.566, 6.842, 22.675], [4.061, 4.314, 22.887], [5.811, 5.425, 23.161], [4.059, 8.092, 24.262], [2.209, 2.991, 20.847], [5.811, 0.181, 23.169], [0.561, 4.313, 22.887], [9.31, 1.543, 24.649], [5.872, 0.495, 21.026], [2.31, 1.548, 24.656], [4.06, 2.844, 24.28], [5.811, 1.545, 24.647], [0.599, 7.19, 20.549], [7.553, 7.168, 20.526], [5.854, 2.988, 20.792], [2.311, 9.24, 24.693], [2.31, 3.993, 24.7], [2.212, 9.984, 17.231], [9.312, 0.453, 20.976], [9.307, 3.988, 24.698], [0.563, 9.567, 22.877], [4.053, 1.595, 22.694], [5.812, 8.279, 20.794], [2.309, 6.798, 24.64], [0.584, 8.658, 19.093], [7.559, 1.59, 22.691], [7.673, 3.38, 19.149], [2.299, 5.691, 21.014], [0.644, 0.72, 19.072], [7.457, 5.815, 19.059], [5.893, 4.322, 19.279], [4.233, 8.548, 18.798], [4.049, 6.843, 22.676], [5.851, 9.836, 19.321], [0.562, 8.09, 24.261], [5.813, 9.236, 24.688], [2.311, 0.186, 23.174], [7.561, 9.563, 22.87], [2.289, 0.45, 21.033], [9.364, 5.742, 20.93], [4.059, 9.568, 22.877], [9.306, 9.702, 19.28], [0.56, 2.843, 24.281], [4.051, 1.911, 20.603], [9.312, 6.793, 24.628], [0.51, 1.923, 20.663], [9.311, 5.424, 23.16], [2.31, 5.43, 23.165], [4.137, 7.165, 20.557], [7.573, 8.632, 19.011], [5.814, 3.99, 24.699], [6.115, 1.592, 15.034], [3.44, 8.644, 15.113], [5.809, 6.796, 24.627], [0.562, 1.595, 22.694], [7.56, 2.841, 24.277], [0.215, 7.763, 15.898], [9.372, 3.056, 20.844], [9.309, 9.234, 24.686], [2.426, 8.245, 20.722], [9.25, 4.618, 19.225], [9.312, 0.18, 23.17], [0.703, 5.873, 18.962], [7.559, 6.837, 22.673], [2.228, 4.408, 19.408], [1.795, 2.67, 13.27], [1.164, 1.982, 16.168], [7.685, 9.195, 14.087], [1.793, 8.95, 15.828], [9.502, 5.242, 17.228], [4.823, 6.305, 16.589], [6.884, 1.405, 16.754], [9.756, 10.323, 17.275], [1.344, 10.248, 14.392], [0.945, 5.151, 15.145], [5.955, 2.706, 17.52], [10.369, 1.561, 17.358], [8.161, 0.054, 15.084], [7.605, 0.699, 18.969], [4.069, 0.559, 19.163], [5.131, 8.378, 16.355], [9.313, 8.229, 20.782], [3.998, 3.425, 19.182], [4.264, 3.398, 14.659], [0.55, 6.05, 16.665], [2.478, 4.746, 17.195], [2.332, 7.213, 17.067], [2.298, 3.508, 15.251], [5.966, 10.225, 17.212], [6.84, 8.074, 15.219], [2.333, 0.46, 13.001]]}, "structure_after_r2SCAN": {"cell_angstrom": [10.5, 10.5, 30.0], "elements": "O O Si Si Si Si O Si O O O Si O O O O O O O O Si Si Si Si O O O O O O O Si O O O O O O Si O Si O O O Si Si Si Si O O Si Si Si O O O Si O O O O O O Si Si Si O O O O O O Hf O O O Hf O Hf O O Hf Hf O Hf O O O O Hf O Hf Hf O O O O O O O O O O O O O O O O Hf O O Hf Hf O Hf O O O O Hf Hf Hf O Hf Hf Hf Hf O O O O O O Hf O O O O Hf Hf O O Hf O O Nb Nb O O Nb O O O O Nb O O O Lu O O O Nb O O Lu O O Nb", "tags": "01000011111001110101001001000010001001101101101111101111101100010011000011211122222122212221112211222121211111121222211212121221121122211211212111111111111111111111111111", "positions_angstrom": [[1.488, 1.186, 7.1], [1.93, 3.241, 10.588], [5.208, 3.607, 6.444], [2.001, 6.512, 8.665], [0.108, 1.765, 7.794], [2.524, 10.424, 6.874], [9.151, 1.976, 16.72], [5.307, 2.17, 13.91], [3.008, 4.745, 12.342], [3.29, 1.346, 9.909], [6.13, 2.557, 12.543], [10.142, 4.735, 8.094], [2.964, 9.984, 8.393], [9.665, 8.893, 10.613], [4.871, 9.886, 10.504], [4.087, 1.08, 13.529], [0.076, 7.246, 5.3], [9.073, 8.276, 13.128], [6.92, 10.474, 6.312], [6.239, 9.798, 12.891], [5.449, 0.636, 6.646], [6.545, 5.991, 6.586], [4.273, 5.559, 11.693], [3.738, 6.014, 6.309], [5.057, 3.62, 8.06], [6.523, 3.813, 10.168], [7.717, 6.801, 5.83], [5.443, 2.107, 5.967], [2.614, 6.814, 5.476], [1.752, 9.341, 5.942], [2.244, 7.316, 10.041], [5.653, 4.68, 9.124], [9.348, 0.839, 7.285], [1.266, 7.563, 7.669], [7.016, 8.343, 10.734], [9.539, 5.99, 7.274], [3.376, 6.123, 7.894], [2.77, 9.374, 12.036], [9.431, 4.834, 11.13], [9.103, 8.836, 6.415], [6.27, 9.714, 11.292], [0.422, 1.568, 9.339], [10.342, 3.314, 7.314], [1.251, 0.844, 11.544], [6.652, 3.898, 11.791], [9.23, 7.217, 6.23], [1.72, 3.792, 12.077], [3.76, 6.028, 17.229], [4.478, 5.322, 10.09], [9.355, 4.438, 9.53], [1.743, 1.692, 10.264], [4.172, 0.146, 9.271], [2.448, 7.841, 11.584], [8.233, 4.15, 11.991], [9.296, 6.436, 11.214], [0.965, 7.598, 12.224], [9.9, 7.791, 11.826], [7.96, 9.428, 8.51], [0.273, 4.49, 11.985], [7.524, 0.168, 10.758], [6.523, 4.466, 6.018], [3.907, 4.44, 5.881], [3.986, 0.092, 6.127], [8.194, 9.315, 10.083], [1.427, 7.761, 6.052], [8.323, 10.082, 7.083], [5.704, 5.129, 12.324], [3.811, 7.076, 12.04], [5.176, 6.732, 6.119], [1.083, 5.178, 8.705], [6.45, 5.825, 8.236], [5.37, 0.556, 8.266], [8.149, 1.693, 20.498], [6.167, 5.484, 20.812], [8.063, 4.131, 22.778], [4.269, 5.758, 18.776], [2.908, 9.58, 19.231], [0.933, 3.032, 18.725], [8.063, 7.912, 24.157], [1.068, 6.665, 22.576], [4.563, 4.136, 22.788], [6.314, 5.247, 23.062], [4.561, 7.914, 24.163], [2.702, 2.824, 20.739], [6.314, 0.003, 23.07], [1.063, 4.136, 22.788], [9.813, 1.366, 24.55], [6.429, 0.292, 20.914], [2.812, 1.37, 24.558], [4.563, 2.666, 24.181], [6.313, 1.368, 24.548], [1.097, 7.015, 20.467], [8.038, 6.973, 20.423], [6.362, 2.78, 20.666], [2.813, 9.063, 24.594], [2.813, 3.815, 24.601], [2.91, 9.773, 17.15], [9.814, 0.251, 20.881], [9.81, 3.811, 24.599], [1.066, 9.39, 22.778], [4.556, 1.417, 22.595], [6.297, 8.086, 20.676], [2.812, 6.62, 24.541], [1.085, 8.484, 19.004], [8.062, 1.413, 22.592], [8.205, 3.141, 19.065], [2.813, 5.51, 20.908], [1.068, 0.524, 18.955], [7.961, 5.59, 18.982], [6.428, 4.074, 19.136], [4.701, 8.39, 18.705], [4.551, 6.666, 22.577], [6.373, 9.638, 19.221], [1.065, 7.913, 24.162], [6.315, 9.059, 24.589], [2.813, 0.009, 23.075], [8.063, 9.386, 22.771], [2.75, 0.284, 20.934], [9.84, 5.578, 20.87], [4.561, 9.39, 22.778], [9.818, 9.505, 19.192], [1.063, 2.666, 24.182], [4.537, 1.765, 20.511], [9.814, 6.616, 24.53], [1.018, 1.729, 20.562], [9.813, 5.246, 23.062], [2.813, 5.253, 23.066], [4.626, 6.957, 20.448], [8.085, 8.43, 18.908], [6.316, 3.812, 24.6], [6.328, 1.45, 14.947], [3.189, 8.552, 14.886], [6.311, 6.619, 24.528], [1.065, 1.418, 22.595], [8.063, 2.664, 24.178], [0.355, 7.622, 15.991], [9.881, 2.862, 20.785], [9.812, 9.056, 24.588], [2.928, 8.06, 20.634], [9.749, 4.408, 19.192], [9.815, 0.003, 23.071], [1.127, 5.68, 18.916], [8.061, 6.659, 22.574], [2.718, 4.241, 19.296], [1.857, 2.64, 13.234], [1.672, 1.973, 16.123], [7.671, 9.195, 14.077], [1.742, 8.993, 15.889], [9.952, 4.931, 17.178], [4.969, 6.442, 16.329], [7.273, 1.233, 16.596], [10.586, 10.132, 16.974], [1.331, 10.312, 14.4], [1.287, 5.164, 15.012], [6.471, 2.612, 17.431], [10.868, 1.472, 17.248], [8.376, -0.068, 15.15], [8.157, 0.476, 18.832], [4.568, 0.388, 19.125], [4.868, 8.567, 16.323], [9.805, 8.065, 20.672], [4.489, 3.276, 19.088], [4.626, 3.42, 14.605], [0.89, 5.911, 16.608], [2.835, 4.648, 17.076], [2.568, 7.134, 17.082], [2.646, 3.535, 15.085], [6.307, 10.152, 17.155], [6.666, 8.216, 15.162], [2.36, 0.449, 13.028]]}, "run_times": ["melt and quench of 2 cells with the learned potential PET-MAD, 64 runs (170 atoms): 2,197 to 5,024 s each on 4 vCPUs (AMD EPYC, Intel Xeon).", "r²SCAN relaxation, 128 runs (170 atoms): 110 to 1,292 s each on 16 vCPUs (AMD EPYC, Intel Xeon).", "HSE06 single point, 4 runs (170 atoms): 473 to 808 s each on 16 vCPUs (AMD EPYC, Intel Xeon)."]}